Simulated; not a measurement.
{"step": "AlH3(N(CH3)3)* → AlH2(N(CH3)3)* + H*", "covered_by": "Ti*, 25 in the cell, or 17.9 a nm²", "face": "Al₃Ti(110)", "about": "Part of a network of reactions for the thermal atomic layer deposition of Al3Ti on itself. The slab was cut from the crystal at rev-vdW-DF2's lattice (a = 3.833, c = 8.610 Å), and is 8.1 Å thick, with its lowest 57% of atoms held and Al outermost. In rev-vdW-DF2 it had the lowest surface energy of 23 endings of 9 low-index faces that aren't polar, each in its smallest cell, at chemical potentials midway between those of the film's equilibria with its two neighbouring solids. In rev-vdW-DF2's tests of this slab with Cl, CO and an adatom, a finer k-mesh than the energies' moved an energy of adsorption by up to 0.03 eV (1.9%), a wider cell (where the site was the same) by 0.007 eV (0.5%), and more held layers by 0.07 eV (4.5%), where the percentages are of those energies' mean size.", "method": "Plane-wave PAW DFT in our DFT code. rev-vdW-DF2 made the structures and vibrations, from starts that learned potentials proposed, and r²SCAN+rVV10, optB88-vdW and RPBE are single points on those structures. optB88-vdW is close kin to rev-vdW-DF2, so their agreement shows little. RPBE has no dispersion, so it binds large fragments too weakly, to the slab and to each other. A star marks what is adsorbed. Energies are electronic, with no zero-point energy unless they say so. PET-MAD ran with D3 dispersion. The slab is Al66Ti18, with its lowest 48 atoms held, in a cell of 1.40 nm² by 30 Å, with a dipole correction. Its k-mesh is 2×2 shifted for structures and 3×3 shifted for energies, which are extrapolated from a Gaussian smearing of 0.2 eV. Each energy had a search for lower electronic states. rev-vdW-DF2's also tested for a magnet, and the other methods have spin only where it found one. But r²SCAN+rVV10, which favours magnets, was tried with spin on this layer in any case. In a bond or a structure the slab's atoms are marked (s) and the layer's (l), and z is from the slab's highest atom under the layer alone. Atoms count as bonded within 1.22 times the sum of their covalent radii plus 0.1 Å, and hollows of different stacking aren't told apart. Wavenumbers are with the slab held still, so by the reduced mass the stretch of a bond to one of its atoms is too low, by up to about half where that atom is much the lighter. The layer is held still too, so the stretch of a heavy atom's bond to one of its light atoms can be several times too low. The layer serves as the surface. Its atoms stay near their places in the lowest arrangement found in which all touch the slab, and none of the slab's moves by over about 1.8 Å. Each energy is taken against that layer alone. Whatever the equation names is added to the whole layer. Whether such a layer would form, or last at a process's temperature, isn't tested here. Each reactant and product is at its lowest found, in a cell of its own with the whole layer.", "the_layer_alone_in_rev-vdW-DF2": {"copies_by_their_bonds": {"Ti to 1 Al": 11, "Ti to 4 Al and 1 Ti": 6, "Ti to 5 Al": 6, "Ti to 2 Al": 2}, "contacts_of_bonding_length_between_copies": {"Ti–Ti": 77}, "it_rebuilds_the_face": "It moves atoms of the slab by up to about 1.1 Å."}, "search": "The learned potential PET-MAD began 18 scans and 40 guesses with the bonds half made, and refined the lowest. DFT tried 2 of its lowest paths, and a lower one may exist. Moves between sites are taken to be faster than the step.", "known_errors": ["Against 15 barriers of small molecules on Ru, Rh, Ir and NiAl, derived from measurements (three are those of functionals that match molecular beams, one of them RPBE), the mean absolute error was 0.41 eV (46% of the mean size) in rev-vdW-DF2, 0.50 (55%) in r²SCAN+rVV10, 0.35 (39%) in optB88-vdW and 0.16 (18%) in RPBE. On average rev-vdW-DF2 put the 7 from the gas 0.56 eV (77%) too low, the 5 splittings on the surface 0.29 eV (31%) too low and the 3 recombinations 0.28 eV (22%) too high. In rev-vdW-DF2, 29 differences between them of over 0.2 eV (0.87 on average) were 58% off, and 86% had the right sign. So rev-vdW-DF2 missed our pass mark (0.2 eV and 25%, with differences under 50% off and 85% right in sign). RPBE met it. Trends between faces are barely tested. No measured case had a halogen, a precursor or a large ligand, or was on Mo or a silicide.", "In all 26 whole reactions that were checked against tabulated enthalpies (of metal halides, carbonyls and RuO₄), all four methods put the way from the gaseous precursor to the film too far uphill, by a mean 1.6 to 1.9 eV a molecule (47% to 57% of the mean size). Their spread doesn't show this error, and how it's shared among the steps is unknown.", "That check is of clean faces. Among spectators only two values were checked, water's binding among O on Ru and CO's barrier to burning among O on Rh (with 0.44 of a layer, against the measured 0.5), and the mean absolute error was 0.18 eV (20% of the mean size) in rev-vdW-DF2, 0.33 (37%) in r²SCAN+rVV10, 0.18 (21%) in optB88-vdW and 0.27 (30%) in RPBE. These are too few for a pass.", "A lower arrangement may exist. A fragment that is no step's reactant has seldom had such a start.", "Of 161 random states and tops on covered faces, a search twice as long from another seed found one lower by over 0.1 eV for 29 (18%), by 1.12 eV at most, and only a higher one for 25. It found one for 1 of the 2 that had none.", "In 14 random cases with no spin in the narrower cells, VASP's r²SCAN+rVV10 gave the saddles' heights over their two ends within 0.008 eV of this program's on average (1.0% of their mean size), and 0.04 eV at worst."], "outcome": "The top is a saddle that was converged on DFT's forces, with a negative curvature along its mode. DFT relaxations from its two sides gave the structures before and after it. Those could stop at 0.05 eV/Å, so either may be a shelf and no true minimum.", "top_above_the_reactants_eV": {"covered": {"rev-vdW-DF2": 0.05, "r²SCAN+rVV10": -0.08, "optB88-vdW": 0.03, "RPBE": -0.02, "range": "0.13 eV, of values near zero (0.13 eV without RPBE)"}, "clean": {"rev-vdW-DF2": 0.06, "r²SCAN+rVV10": 0.06, "optB88-vdW": 0.11, "RPBE": 0.15}}, "top_above_the_free_molecule_eV": {"covered": {"rev-vdW-DF2": -4.26, "r²SCAN+rVV10": -4.56, "optB88-vdW": -4.14, "RPBE": -3.27, "range": "1.29 eV, 32% of their mean size (0.42 eV without RPBE)", "signs": "agree"}, "clean": {"rev-vdW-DF2": -1.4, "r²SCAN+rVV10": -1.62, "optB88-vdW": -1.27, "RPBE": -0.47}}, "rise_of_the_top_from_the_clean_face_eV": {"rev-vdW-DF2": -2.86, "r²SCAN+rVV10": -2.94, "optB88-vdW": -2.87, "RPBE": -2.8, "range": "0.14 eV, 5% of their mean size (0.08 eV without RPBE)", "signs": "agree"}, "rates": {"about": "By transition-state theory, at kT/h over the highest in free energy of the top and the two sides, with no tunnelling, diffusion or count of equivalent paths. Where two fragments meet, a constant is per site, and is to be multiplied by both coverages. The adsorbate's atoms vibrate harmonically on a rigid slab, with imaginary modes and those under 50 cm⁻¹ raised to that, which understates the entropy of what is loosely bound. They leave out the layer's own vibrations and the entropy of its arrangements. The products apart have no energy here, so no rise to them is counted.", "°C": [200, 300, 400], "forward": {"rev-vdW-DF2_zero_point_change_to_the_top_eV": -0.04, "rev-vdW-DF2_prefactor_over_the_top_at_300_°C_per_s": "1.0e+13", "log10_rate_constant_per_s": {"rev-vdW-DF2": [12.8, 12.9, 12.9], "r²SCAN+rVV10": [13.0, 13.1, 13.1], "optB88-vdW": [13.0, 13.1, 13.1], "RPBE": [13.0, 13.1, 13.1], "range": [0.2, 0.2, 0.2], "range_without_RPBE": [0.2, 0.2, 0.2]}}, "from_the_gas": {"about": "Of an ideal gas that is trapped at every collision, and then either leaves or takes this step, on 15 sites a nm².", "collisions_per_site_and_s_at_10_Pa": [8600.0, 7800.0, 7200.0], "log10_chance_per_collision": {"rev-vdW-DF2": [0.0, 0.0, 0.0], "r²SCAN+rVV10": [0.0, 0.0, 0.0], "optB88-vdW": [0.0, 0.0, 0.0], "RPBE": [0.0, 0.0, 0.0], "range": [0.0, 0.0, 0.0], "range_without_RPBE": [0.0, 0.0, 0.0]}}}, "in_rev-vdW-DF2": {"apart": {"AlH3(N(CH3)3)*": "Al to 7 Ti; H to 2 Ti (×3)", "H*": "H to 3 Ti"}, "along_the_path": {"before": {"eV_against_the_top_on_the_structures_mesh": -0.03, "parting_Al1–H17_Å": 2.02, "bonded": "Al to 6 Ti; H to 2 Ti (×3)"}, "top": {"eV_against_the_top_on_the_structures_mesh": 0.0, "parting_Al1–H17_Å": 2.67, "bonded": "Al to 6 Ti; H to 2 Ti (×3)"}, "after": {"eV_against_the_top_on_the_structures_mesh": -0.09, "parting_Al1–H17_Å": 3.24, "bonded": "Al to 6 Ti; H to 2 Ti (×2); H to 3 Ti"}}, "at_the_top": {"bonds_to_the_slab_Å": {"Al1–Ti(l)": [2.77, 2.77, 2.8, 2.81, 2.84, 2.93], "H15–Ti(l)": [1.98, 2.03], "H16–Ti(l)": [1.93, 1.99], "H17–Ti(l)": [1.91, 1.94]}, "own_bonds_Å": {"Al1–N6": 2.14, "C2–N6": 1.48, "N6–C7": 1.48, "N6–C11": 1.48, "Al1–H15": 1.94, "Al1–H16": 1.96}, "bader_charge_e": -1.55, "bader_charges_e": {"Al1": 0.63, "C2": 0.28, "N6": -1.11, "C7": 0.28, "C11": 0.29}, "work_function_eV": {"the_layer_alone": 3.64, "with_it": 2.96}, "wavenumbers_cm-1": "35i 60 63 77 133 157 196 248 253 271 306 309 326 416 419 483 663 750 800 869 961 979 981 1032 1055 1073 1079 1081 1158 1203 1225 1227 1237 1378 1384 1416 1421 1427 1429 1443 1447 1458 2908 2913 2922 2979 2988 3008 3022 3025 3043", "structure_Å": "Al1 0.00 0.00 2.92; C2 0.98 -1.35 5.42; H3 1.93 -1.45 4.88; H4 0.32 -2.19 5.16; H5 1.18 -1.36 6.51; N6 0.33 -0.07 5.04; C7 1.22 1.05 5.43; H8 1.41 1.02 6.51; H9 2.18 0.95 4.89; H10 0.76 2.00 5.15; C11 -0.96 0.06 5.77; H12 -1.44 1.00 5.48; H13 -1.61 -0.77 5.49; H14 -0.77 0.05 6.85; H15 -1.92 -0.19 3.13; H16 -0.77 1.76 3.31; H17 -0.91 -2.49 3.26; Ti(l) 0.45 -2.58 1.89; Ti(l) -2.25 1.47 2.02; Ti(l) 0.13 2.53 1.79; Ti(l) 1.62 -0.02 0.68; Ti(l) -2.12 -1.78 1.96; Ti(l) -0.92 -0.05 0.28"}}, "notes": ["Where a top lies below the reactants or the products, the barrier is only the rise to the higher of those."], "doubts": ["Some of these results are doubtful; see the notes after them."], "notes_on_the_results": {"doubts": ["AlH3(N(CH3)3)* has a moment in r²SCAN+rVV10 that differs from rev-vdW-DF2's by over 2 μB, so that energy may include the slab's own magnetism.", "AlH3(N(CH3)3)* had the program's warning on its electronic state: changed order, unconfirmed state.", "In rev-vdW-DF2 1 of 4 starts of AlH3(N(CH3)3)* didn't stay as they were. The lowest of those moved an atom of the surface by 2.2 Å, 0.17 eV above the given state.", "On PET-MAD 75 of 112 starts of AlH3(N(CH3)3)* broke up, so it may split as it lands. Its state is only the lowest that stayed whole.", "H* moves distant atoms of the slab or the layer by up to 0.86 Å, so its energy may include a change of the face itself.", "H* had the program's warning on its electronic state: changed order, unconfirmed state.", "The top moves an atom of the slab or the layer by 0.81 Å, so it doesn't simply lie on the face as that was cut.", "The top had the program's warning on its electronic state: changed order, unconfirmed state.", "The layer alone had the program's warning on its electronic state: changed order."]}, "run_times": ["a search for a fragment's layers with the learned potential PET-MAD (114 atoms): 2,484 s on 16 vCPUs (AMD EPYC).", "anneals by molecular dynamics, and relaxations with a learned potential, and not DFT (109 atoms): 107 s on one shared H100.", "relaxations with a learned potential, and not DFT (109 atoms): 1 s on one shared H100.", "rev-vdW-DF2 relaxation of a slab in our DFT code, 3 runs (109 atoms): 332 to 606 s each on 16 vCPUs (AMD EPYC, Intel Xeon).", "rev-vdW-DF2 single point on a slab in our DFT code, with a search for lower electronic states, 4 runs (109 to 126 atoms): 84 to 785 s each on 16 vCPUs (AMD EPYC, Intel Xeon).", "a search for a fragment's poses with the learned potential PET-MAD (126 atoms): 2,383 s on 16 vCPUs (AMD EPYC).", "a search for a step's saddles with the learned potential PET-MAD, 2 runs (126 atoms): 981 to 1,546 s each on 16 vCPUs (AMD EPYC).", "rev-vdW-DF2 search for a saddle and its ends in our DFT code, with the learned potential PET-MAD choosing the steps (126 atoms): 1,868 s on 16 vCPUs (Intel Xeon).", "r²SCAN+rVV10 single point on a slab in our DFT code, with a search for lower electronic states, 2 runs (109 to 126 atoms): 223 to 562 s each on 16 vCPUs (AMD EPYC, Intel Xeon).", "optB88-vdW single point on a slab in our DFT code, with a search for lower electronic states, 2 runs (109 to 126 atoms): 258 to 301 s each on 16 vCPUs (Intel Xeon).", "RPBE single point on a slab in our DFT code, with a search for lower electronic states, 2 runs (109 to 126 atoms): 85 to 94 s each on 16 vCPUs (Intel Xeon).", "r²SCAN+rVV10 single point on a slab in our DFT code, with a search for lower electronic states, 2 runs (109 to 126 atoms): 2,375 to 3,593 s each on 32 vCPUs (AMD EPYC).", "rev-vdW-DF2 force constants of an adsorbate by finite differences in our DFT code, 3 runs (126 atoms): 608 to 2,491 s each on 16 vCPUs (AMD EPYC, Intel Xeon)."]}